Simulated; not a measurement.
{"formula": "MgGa4Al", "space_group": "P-6m2", "property": "orbital make-up of the electronic states", "method": {"name": "r²SCAN, with Löwdin's projections of the states", "program": "our DFT code", "known_error": "In our tests on 61 crystals, our DFT code and VASP agreed within 0.05 eV on a centre and 1 point on a share nine times in ten, but another choice of orbitals often changes a share by 10 to 60% of itself, and typically moves a centre by 0.1 eV, or by 0.3 for an early metal's d and 0.7 for a metal's p."}, "notes": ["Our DFT code projects the states on free atoms' orbitals, made orthogonal by Löwdin's method, and our own script averages over energy, so counts and shares are approximate.", "A shell's centre is the mean energy of the middle 80% of its filled states, over all its element's atoms, and its marks are the means around their 10% and 90% points. Its count includes its share of the bonds, so a formally empty shell has one too.", "Energies are from the Fermi level, and states are counted down to −17 eV. A shell may have gaps between its marks, so its centre is a mean and needn't be a level. Weight in a distant band can pull a mark far out, and the centre too.", "Densities of states are of both spins, and are converged to about 5%, except beside narrow peaks and in dips. Those at the Fermi level are averaged over about 0.1 eV, so beside a steep edge they take in its tail.", "The rest of the states lies in shells that aren't named, such as most elements' outer s, or in no orbital, as between the atoms. Most metals' empty p shells aren't projected on, so their neighbours' counts and shares take in part of that weight."], "values": {"filled_shells": {"Ga 4s": {"electrons_per_atom": 1.1, "centre_eV": -6.62, "lower_mark_eV": -10.3, "upper_mark_eV": -1.9}, "Ga 4p": {"electrons_per_atom": 2.3, "centre_eV": -3.84, "lower_mark_eV": -8.5, "upper_mark_eV": -0.8}, "Al 3p": {"electrons_per_atom": 1.6, "centre_eV": -4.93, "lower_mark_eV": -9.7, "upper_mark_eV": -1.1}}, "states_at_the_fermi_level_per_eV_per_atom": 0.31, "mean_states_per_eV_per_atom_in_ranges_from_the_fermi_level": {"−1.5 to 0 eV": 0.33, "−0.3 to 0 eV": 0.3, "0 to 0.3 eV": 0.33, "0 to 1.5 eV": 0.33}, "shares_at_the_fermi_level_percent": {"Ga 4p": 54, "Ga 4s": 15, "Al 3p": 8, "the rest": 23}, "states_at_the_fermi_level_per_eV_per_atom_of_its_element": {"Ga 4s": 0.068, "Ga 4p": 0.25, "Al 3p": 0.15}}, "structure": {"cell": {"a": 4.296, "c": 6.859}, "sites": [["Mg", "1a", 0, 0, 0], ["Ga", "2h", "1/3", "2/3", 0.1977], ["Ga", "2i", "2/3", "1/3", 0.3084], ["Al", "1b", 0, 0, 0.5]], "relaxed_in": "r²SCAN", "starting_structure": "a calculated one from the Open Quantum Materials Database"}, "ground_state": {"method": "r²SCAN", "program": "our DFT code", "energy_above_hull_meV_per_atom": 87, "magnetic_order": "none"}, "notes_on_the_results": {"notes": ["Within 1.5 eV of the Fermi level the density of states, per eV and atom and averaged over about 0.1 eV, is highest (0.50) at +1.25 eV. Within 1.5 eV of the Fermi level it is lowest (0.25) at +0.80 eV."]}, "run_times": {"this_property": ["Our DFT code, r²SCAN single point with density of states (6 atoms, 500 k-points, 3,240-point k-mesh for the density of states): 87 s on 4 vCPUs (Intel Xeon)."]}}